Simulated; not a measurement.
{"formula": "YZrSb", "space_group": "P4/nmm", "property": "magnetic moments under pressure", "method": {"name": "r²SCAN+rVV10, from cells of slightly less and more volume with the shape and atoms relaxed, at 0 K", "program": "dft", "known_error": "In our tests of r²SCAN on three strongly magnetic metals, the net moment's fall with pressure was within 12% of the measured one in two of them, but three times too small in YFe₂, and in 29 crystals whose d ln m/d ln V was 1 or more, another meta-GGA found no magnetic order in half, and typically differed by a factor of two in the rest."}, "notes": ["The values leave out spin–orbit coupling."], "caution": "The crystal's structure or ground state is in some doubt; see the notes after the results.", "values": {"log_moment_slope_with_log_volume": 1.33, "hydrostatic_bulk_modulus_GPa": 88.9}, "structure": {"origin_choice": 2, "cell": {"a": 4.292, "c": 8.232}, "sites": [["Y", "2c", 0.25, 0.25, 0.3538], ["Zr", "2a", 0.75, 0.25, 0], ["Sb", "2c", 0.25, 0.25, 0.7382]], "relaxed_in": "r²SCAN+rVV10", "starting_structure": "a calculated one from the Open Quantum Materials Database"}, "ground_state": {"method": "r²SCAN+rVV10", "program": "dft", "energy_above_hull_meV_per_atom": 0, "magnetic_order": "ferromagnetic", "kind_of_order_is_decided_in_this_method": false}, "notes_on_the_results": {"notes": ["With 2% less and more volume (steps of 0.02 in ln V), and the shape and atoms relaxed, in the same magnetic order, the pressure changes by +1.85 and −1.70 GPa, which is a bulk modulus of 88.9 GPa. Each 1% of volume changes a by 0.35% and c by 0.29%.", "The integral of the spin density's size, which is 0.19 μB per atom, changes by −3.06% when squeezed and by +2.26% when stretched, so d ln m/d ln V is 1.33. The net moment changes by −0.015 and +0.011 μB per formula unit.", "The remaining notes are on the crystal's structure and ground state.", "The magnetic order is undecided, since the lowest states are too close to rank with confidence. DFT often gives a metal weak moments that the real one lacks, so this one's may not be real."]}, "run_times": {"this_property": ["r²SCAN+rVV10 relaxation in a fixed cell, 5 runs (6 atoms, 576 k-points, spin-polarised): from 13 s to 26 s (both of those: 2 steps) on 16 vCPUs, summing to 97 s."]}}